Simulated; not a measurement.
{"formula": "Cu4AgAu3", "space_group": "I4/mmm", "property": "Mössbauer parameters", "of": {"nucleus": "197Au"}, "method": {"name": "r²SCAN", "program": "dft", "known_error": "Those of linear gold(I) were 11 to 38% too small, and those of square-planar gold(III) up to 1.9 mm/s off, most of all where the measured one is near zero."}, "notes": ["Spin–orbit coupling is left out, which can move the gradients at and beside Au. In our tests it moved some heavy elements' by next to nothing, and Bi's in Bi₂Se₃ by over half."], "caution": "Some of these results are doubtful; see the notes after them.", "values": {"sites": {"Au1": {"isomer_shift_mm_per_s": null, "quadrupole_splitting_mm_per_s": 0.32, "Vzz_1e21_V_per_m2": 3.04, "asymmetry": 0, "Vzz_axis": "along c"}, "Au2": {"isomer_shift_mm_per_s": null, "quadrupole_splitting_mm_per_s": 0.57, "Vzz_1e21_V_per_m2": 5.34, "asymmetry": 0, "Vzz_axis": "along c"}}}, "structure": {"cell": {"a": 4.045, "c": 14.166}, "sites": [["Cu", "8g", 0, 0.5, 0.1251], ["Ag", "2a", 0, 0, 0], ["Au", "2b", 0, 0, 0.5], ["Au", "4e", 0, 0, 0.2497]], "relaxed_in": "r²SCAN", "starting_structure": "a calculated one from the Alexandria database"}, "ground_state": {"method": "r²SCAN", "program": "dft", "energy_above_hull_meV_per_atom": 32, "magnetic_order": "none"}, "notes_on_the_results": {"notes": ["The parameters are for atoms at rest. Velocities are for the γ ray of 77.3 keV. The splitting has the sign of eQVzz, for the ground level's tabulated quadrupole moment Q of +547 mb (Stone, IAEA, INDC(NDS)-0833, 2021). A site's number counts its element's sites in the structure's order.", "At Au1 the isomer shift comes out as +2.22 mm/s.", "At Au1, a coarser mesh of k-points changes the quadrupole splitting by 0.02 mm/s.", "At Au2 the isomer shift comes out as +1.54 mm/s.", "At Au2, a coarser mesh of k-points changes the quadrupole splitting by 0.03 mm/s.", "By Löwdin's projections in the DFT code, Au1's d orbitals hold 9.77 electrons, and dxy + dx²−y² − (dxz + dyz)/2 − dz² is −0.01, with z along the axis of Vzz; Au2's d orbitals hold 9.76 electrons, and dxy + dx²−y² − (dxz + dyz)/2 − dz² is −0.01, with z along the axis of Vzz. These counts move charge from anions to cations, so they compare only between sites with like neighbours, and to about 0.03 electron. A positive imbalance makes Vzz more positive, but uneven p orbitals, which aren't counted, often outweigh it.", "The isomer shift is against a source in Pt, from the density at the nucleus by a straight line that is fitted to the measured shifts of 12 sites. It misses those by nearly a fifth of their range, so the shift isn't given as a value."]}, "run_times": {"this_property": ["r²SCAN single point with electric field gradients (8 atoms, 3,200 k-points): 40 s on 4 vCPUs (Intel Xeon).", "r²SCAN single point with electric field gradients on a coarser k-mesh as a check (8 atoms, 1,728 k-points): 24 s on 4 vCPUs (Intel Xeon).", "r²SCAN single point (8 atoms, 800 k-points): 21 s on 4 vCPUs (AMD EPYC).", "Together these used 5.7 vCPU-minutes."]}}